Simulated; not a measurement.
{"formula": "ZnMnAl4Se8", "space_group": "P-4", "property": "orbital make-up of the electronic states", "method": {"name": "r²SCAN+rVV10, with Löwdin's projections of the states", "program": "our DFT code", "known_error": "In our tests on 61 crystals, our DFT code and VASP agreed within 0.05 eV on a centre and 1 point on a share nine times in ten, but another choice of orbitals often changes a share by 10 to 60% of itself, and typically moves a centre by 0.1 eV, or by 0.3 for an early metal's d and 0.7 for a metal's p."}, "notes": ["Our DFT code projects the states on free atoms' orbitals, made orthogonal by Löwdin's method, and our own script averages over energy, so counts and shares are approximate.", "A shell's centre is the mean energy of the middle 80% of its filled states, over all its element's atoms, and its marks are the means around their 10% and 90% points. Its count includes its share of the bonds, so a formally empty shell has one too.", "In our tests against measurement (in arXiv:1505.05245 and arXiv:2007.11150), r²SCAN put the d states of Zn and Cd 1.6 to 3.2 eV too high.", "Energies are from the valence-band top, and states are counted down to −12 eV, or −17 for Zn 3d, Al 3p and Se 4p. A shell may have gaps between its marks, so its centre is a mean and needn't be a level. Weight in a distant band can pull a mark far out, and the centre too.", "The shares of the highest filled and the lowest empty state are means over any states that are degenerate with them. Those within 0.3 eV can differ, since a flatter band nearby can outweigh that state.", "The rest of the states lies in shells that aren't named, such as most elements' outer s, or in no orbital, as between the atoms. At the lowest empty state it is so large that the named shells are a poor description. Most metals' empty p shells aren't projected on, so their neighbours' counts and shares take in part of that weight.", "These states are calculated without spin–orbit coupling, which would split Se 4p.", "The remaining notes are on the crystal's structure and ground state.", "Without a U, the gap in r²SCAN+rVV10 of a compound with moments on an open d shell can be several times too narrow.", "r²SCAN+rVV10 can choose the wrong magnetic order, or give one to a crystal that really has none."], "structure": {"cell": {"a": 5.595, "c": 10.819}, "sites": [["Zn", "1a", 0, 0, 0], ["Mn", "1d", 0.5, 0.5, 0.5], ["Al", "1b", 0, 0, 0.5], ["Al", "1c", 0.5, 0.5, 0], ["Al", "2g", 0, 0.5, 0.2479], ["Se", "4h", 0.2334, 0.2468, 0.6348], ["Se", "4h", 0.2481, 0.7372, 0.8689]], "relaxed_in": "r²SCAN+rVV10", "starting_structure": "a calculated one, made by putting other elements into a structure from the Materials Project or the Crystallography Open Database and relaxing it with the learned potential PET-OMat"}, "values": {"filled_shells": {"Zn 3d": {"electrons_per_atom": 10.0, "centre_eV": -6.31, "lower_mark_eV": -6.4, "upper_mark_eV": -5.9}, "Mn 3d": {"electrons_per_atom": 5.3, "centre_eV": -2.38, "lower_mark_eV": -3.5, "upper_mark_eV": -0.6}, "Al 3p": {"electrons_per_atom": 1.7, "centre_eV": null, "lower_mark_eV": null, "upper_mark_eV": -1.5}, "Se 4p": {"electrons_per_atom": 4.7, "centre_eV": -2.28, "lower_mark_eV": -4.9, "upper_mark_eV": -0.5}}, "shares_within_0.3_eV_of_the_valence_band_top_percent": {"Se 4p": 78, "Mn 3d": 15, "Al 3p": 2, "the rest": 4}, "shares_within_0.3_eV_of_the_conduction_band_bottom_percent": {"Mn 3d": 61, "Al 3p": 14, "Se 4p": 7, "the rest": 18}, "shares_of_the_highest_filled_state_percent": {"Se 4p": 81, "Mn 3d": 14, "Al 3p": 2, "the rest": 4}, "shares_of_the_lowest_empty_state_percent": {"Mn 3d": 36, "Se 4p": 10, "the rest": 54}}, "ground_state": {"method": "r²SCAN+rVV10", "program": "our DFT code", "energy_above_hull_meV_per_atom": 1, "magnetic_order": "antiferromagnetic"}, "notes_on_the_results": {"notes": ["Part of Al 3p lies far down, among the s bands, which pull its lower mark down to −12.7 eV, and can pull its centre too, which comes out at −5.70 eV, so neither is given as a value."]}, "run_times": {"this_property": ["Our DFT code, r²SCAN+rVV10 single point with density of states (28 atoms, 45 k-points, 360-point k-mesh for the density of states, spin-polarised): 5.6 min on 16 vCPUs (AMD EPYC)."]}}